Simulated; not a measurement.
{"formula": "AuScSnTe3", "space_group": "Cmcm", "property": "Bader charges", "method": {"name": "r²SCAN+rVV10, with Bader's analysis of the density", "program": "our DFT code", "known_error": "In our tests on over 100 crystals, our DFT code's and VASP's mean charges of an element differed by 0.01 e in the median, and by about 0.3 e at most, in perchlorates, where our DFT code's match a calculation with all the electrons."}, "notes": ["Sites are numbered by element in the order of the structure's list, and are given only where an element's atoms differ by 0.05 e or more.", "A Bader charge is not an oxidation state: in a salt it's usually smaller, and in an alloy it also counts how the atoms share the space.", "Our own script averages the atoms' charges, and gives any maximum of the density on a bond between two like atoms of a non-metal or metalloid to those atoms.", "Electrons between the atoms, as in an electride, count as an atom's unless the density has a maximum there.", "The values leave out spin–orbit coupling."], "structure": {"cell": {"a": 4.131, "b": 14.685, "c": 11.037}, "sites": [["Au", "4c", 0, 0.4574, 0.25], ["Sc", "4a", 0, 0, 0], ["Sn", "4c", 0, 0.8055, 0.25], ["Te", "4c", 0, 0.0834, 0.25], ["Te", "8f", 0, 0.3586, 0.0381]], "relaxed_in": "r²SCAN+rVV10", "starting_structure": "a calculated one from the Open Quantum Materials Database"}, "values": {"mean_charges_e": {"Au": -0.54, "Sc": 1.67, "Sn": 0.75, "Te": -0.63}, "charges_of_unlike_sites_e": {"Te1": -0.54, "Te2": -0.67}, "mean_basin_volumes_Å3": {"Au": 23.1, "Sc": 12.0, "Sn": 26.3, "Te": 35.3}}, "ground_state": {"method": "r²SCAN+rVV10", "program": "our DFT code", "energy_above_hull_meV_per_atom": 88, "magnetic_order": "none"}, "run_times": {"this_property": ["Our DFT code, r²SCAN+rVV10 single point with Bader charges (12 atoms, 288 k-points): 19 s on 16 vCPUs (AMD EPYC)."]}}